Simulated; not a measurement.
{"formula": "Sr2Pt3Zn4Ga", "space_group": "P-4m2", "property": "plasma frequency and Fermi velocity", "method": {"name": "r²SCAN", "program": "The DFT code and BoltzTraP2 26.3.1", "known_error": "In our tests on 28 metals, its plasma frequencies missed the measured ones by 13% in the median and were mostly too high, most of all in the magnets Fe and FeSn, at 1.7 and 2.6 times the measured."}, "notes": ["BoltzTraP2 interpolated the bands from 693 irreducible k-points. The sums over the Fermi surface are at 300 K, without spin–orbit coupling. The plasma frequency is Drude's, unscreened. All electrons are taken to have one mean free path λ, which isn't calculated. Correlations that make electrons heavier are left out."], "structure": {"cell": {"a": 4.239, "c": 10.916}, "sites": [["Sr", "2g", 0, 0.5, 0.252], ["Pt", "1a", 0, 0, 0], ["Pt", "2g", 0, 0.5, 0.6327], ["Zn", "1c", 0.5, 0.5, 0.5], ["Zn", "1d", 0, 0, 0.5], ["Zn", "2g", 0, 0.5, 0.8658], ["Ga", "1b", 0.5, 0.5, 0]], "relaxed_in": "r²SCAN", "starting_structure": "a calculated one from the Alexandria database"}, "values": {"plasma_frequency_eV": 4.73, "rms_fermi_velocity_1e5_m_per_s": 6.44, "resistivity_times_mean_free_path_1e-16_ohm_m2": 15.1, "lowest_plasma_frequency_eV": 3.9, "highest_plasma_frequency_eV": 5.09, "resistivity_times_mean_free_path_along_best_axis_1e-16_ohm_m2": 12.9, "resistivity_times_mean_free_path_along_worst_axis_1e-16_ohm_m2": 22.7}, "ground_state": {"method": "r²SCAN", "program": "dft", "energy_above_hull_meV_per_atom": 61, "magnetic_order": "none"}, "notes_on_the_results": {"notes": ["The plasma frequency is 5.09 eV in the ab plane and 3.90 along c, with a root mean square of 4.73. On their own k-mesh, these sums have 0.40 states per eV and atom at the Fermi level.", "The resistivity times λ is 12.9 × 10⁻¹⁶ Ω m² in the ab plane and 22.7 along c, with a harmonic mean of 15.1."]}, "run_times": {"this_property": ["r²SCAN single point with band energies (10 atoms, 256 k-points, bands at 50 k-points): 27 s on 4 vCPUs (AMD EPYC).", "r²SCAN single point with band energies, 6 runs (10 atoms, 256 k-points): from 17 s (bands at 270 k-points) to 34 s (bands at 693 k-points) on 16 vCPUs (AMD EPYC), summing to 2.7 min.", "BoltzTraP2, band interpolation and Boltzmann transport, 4 runs (10 atoms, 10 bands): from 8 s (50 irreducible k-points) to 14 s (693 irreducible k-points) on 4 vCPUs (AMD EPYC), summing to 42 s.", "Together these used 48 vCPU-minutes."]}}